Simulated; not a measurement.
{"formula": "HfZrO4", "space_group": "Cmmm", "property": "vacancy", "of": {"defect": "Hf vacancy", "charge": 0}, "method": {"name": "r²SCAN supercell, relaxed in a fixed cell", "program": "dft", "known_error": "In 25 pure metals the vacancy's energy was 0.3 eV from the measured one on average and up to 1.1 eV off, and five vacancies other than O's in compounds with a gap were 0.2 to 1.1 eV too low; no alloy or metallic compound was checked, and of magnetic compounds only two oxides, whose O vacancies were 0.3 and 0.9 eV too high."}, "notes": ["Those differ slightly, which adds to the error of any difference between the runs, and can by itself fail a check.", "It is in a supercell of 96 atoms that repeats every 11.7 Å.", "In the compound the chemical potential of Hf is at most its element's, and wherever it is lower, the vacancy costs less by as much.", "Only the neutral defect was calculated, though in a crystal with a gap a charged one may cost less.", "The values leave out spin–orbit coupling.", "The remaining notes are on the crystal's structure and ground state.", "The gap in r²SCAN is typically 20 to 30% too narrow, by our tests."], "caution": "Some of these results are doubtful; see the notes after them.", "values": {"formation_energy_with_its_atom_put_in_its_element_eV": 16.77, "the_same_with_no_atom_moved_eV": 19.44, "element_as": "hcp Hf (space group P6_3/mmc)", "change_of_net_moment_muB": 2.0}, "structure": {"cell": {"a": 6.856, "b": 6.871, "c": 3.238}, "sites": [["Hf", "2a", 0, 0, 0], ["Zr", "2c", 0.5, 0, 0.5], ["O", "4g", 0.3043, 0, 0], ["O", "4j", 0, 0.1935, 0.5]], "relaxed_in": "r²SCAN", "starting_structure": "a calculated one from the Materials Project"}, "ground_state": {"method": "r²SCAN", "program": "dft", "energy_above_hull_meV_per_atom": 52, "magnetic_order": "none"}, "notes_on_the_results": {"notes": ["The energy with no atom moved is rough, since it adds the gain by relaxing as found on the relaxation's coarser k-points.", "Relaxing moves the nearest atoms: 6 O by between 1.00 Å inwards and 0.25 Å outwards. That counts only the distance from the site, and the whole move is up to 1.57 Å. The distances that shorten by 0.4 Å or more, to under 3.6 Å, are 1 O–O from 2.96 to 1.24 Å, 1 Hf–O from 3.85 to 3.17 Å, 1 O–Zr from 4.33 to 3.30 Å, 1 O–Zr from 4.33 to 3.48 Å, 1 O–O from 2.96 to 2.37 Å, 1 O–O from 3.52 to 2.87 Å and 2 more, which may include new bonds.", "The crystal's gap in r²SCAN is 4.20 eV, and the vacancy leaves 2.0 empty states in it, about 1.2 eV above the valence band.", "Many real oxides, nitrides and halides trap a hole on one or two anions beside a cation's vacancy, and a functional without exact exchange tends to spread it. So such a vacancy's empty levels may lie much deeper in the gap, and nothing here shows that it is a shallow acceptor.", "The final run's finer k-points lowered the vacancy's energy by 0.34 eV, which is included. A learned potential (PET-OMat) gave DFT its first guess. It also pushed the atoms around this vacancy to look for other minima, and the lowest that it reached in that way led DFT to the form that counts. Such a search can miss a still lower one. Five further starting structures for DFT had a new bond or two between the vacancy's anions. Those gave no clearly lower form. Also relaxed: the same site from a starting structure with bonded anions, 0.39 eV higher (its largest move is O's 1.04 Å and its shortest new contact is O–O at 1.20 Å); the same site from a starting structure with bonded anions, 0.29 eV higher (its largest move is O's 0.89 Å and its shortest new contact is O–O at 1.22 Å); the same site from a starting structure with bonded anions, 1.14 eV higher (its largest move is O's 1.46 Å, its shortest new contact is O–O at 1.43 Å and its highest filled level lies about 0.7 eV above the valence band); the same site from the undistorted crystal, 1.40 eV higher; the same site from a starting structure with bonded anions, 3.19 eV higher.", "The remaining notes are on the crystal's structure and ground state.", "Another structure of this formula, one from the Materials Project in space group I4_1md, lies 15 meV per atom below the crystal."]}, "run_times": {"this_property": ["The learned potential PET-OMat, relaxations of a supercell with a vacancy (95 atoms, 1 defect position): 75 s on 16 vCPUs (Intel Xeon).", "r²SCAN relaxation in a fixed cell, 13 runs (4 k-points): from 36 s (96 atoms, 6 steps) to 7.2 min (95 atoms, spin-polarised, 22 steps) on 16 vCPUs (AMD EPYC), summing to 28 min.", "r²SCAN single point, 17 runs (95 atoms, spin-polarised): from 32 s to 3.9 min (both of those: 4 k-points) on 16 vCPUs (AMD EPYC), summing to 21 min.", "r²SCAN single point, 2 runs (6 atoms): 5 s (64 k-points) and 7 s (256 k-points) on 4 vCPUs (AMD EPYC).", "r²SCAN single point, 4 runs (95 atoms, 4 k-points, spin-polarised): 2.7 to 6.0 min each on 16 vCPUs (AMD EPYC), summing to 18 min.", "Together these used 18 vCPU-hours.", "Its runs, timed or not, include those on the perfect crystal, but not any shared ones behind its element's energy."]}}